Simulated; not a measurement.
{"formula": "BiRuSe", "space_group": "P2_1/c", "property": "effective masses", "method": {"name": "r²SCAN without spin–orbit coupling or phonons, as the bare bands' conductivity masses, averaged over each edge's carriers at 300 K", "program": "The DFT code and BoltzTraP2 26.3.1", "known_error": "We have no test on the edges of a gap that may lie between d levels, whose masses depend strongly on the functional."}, "notes": ["A carrier's mass is the harmonic mean over directions.", "The distance to the next band is the least at one k-point, among the states within 0.1 eV of the edge.", "Spin–orbit coupling on its heavy atoms can change the masses markedly.", "Coordinates of k are in the reciprocal axes of the conventional cell.", "The remaining notes are on the crystal's structure and ground state.", "Without spin–orbit coupling, the gap in r²SCAN of a compound of Pb, Bi or Po can be far wider than the real one, as it is in PbTe and Bi₂Te₃."], "values": {"electron_mass_mₑ": 0.49, "electron_masses_by_direction_mₑ": {"along b": 0.3, "at 8° from [10−1]": 0.49, "at 8° from [101]": 1.4}, "electron_density_of_states_mass_mₑ": 1.9, "effective_density_of_conduction_states_at_300_K_per_cm3": 6.5e+19, "conduction_bottom_at": "near k = (0.4, 0.46, −0.58)", "distance_to_the_next_conduction_band_eV": 0.0, "hole_mass_mₑ": 0.69, "hole_masses_by_direction_mₑ": {"at 2° from the normal to the ab plane": 0.48, "along b": 0.7, "at 2° from a": 1.2}, "hole_density_of_states_mass_mₑ": 1.3, "effective_density_of_valence_states_at_300_K_per_cm3": 3.5e+19, "valence_top_at": "near k = (0.5, 0, −0.24)", "distance_to_the_next_valence_band_eV": 0.01}, "structure": {"cell": {"a": 6.55, "b": 6.444, "c": 6.568, "beta": 113.34}, "sites": [["Bi", "4e", 0.145, 0.1375, 0.3749], ["Ru", "4e", 0.2966, 0.5123, 0.3024], ["Se", "4e", 0.3524, 0.6356, 0.6761]], "relaxed_in": "r²SCAN", "starting_structure": "a calculated one, made by putting other elements into a structure from the Materials Project or the Crystallography Open Database and relaxing it with the learned potential PET-OMat"}, "ground_state": {"method": "r²SCAN", "program": "dft", "energy_above_hull_meV_per_atom": 0, "magnetic_order": "none"}, "run_times": {"this_property": ["r²SCAN single point with band energies, 6 runs (12 atoms, 96 k-points): from 10 s (bands at 65 k-points) to 24 s (bands at 320 k-points) on 16 vCPUs (AMD EPYC), summing to 1.9 min.", "r²SCAN single point with band energies (12 atoms, 96 k-points, bands at 2 k-points): 14 s on 4 vCPUs (AMD EPYC).", "BoltzTraP2, band interpolation and Boltzmann transport (12 atoms, 6 bands, 776 irreducible k-points): 35 s on 4 vCPUs (AMD EPYC).", "Together these used 33 vCPU-minutes."]}}